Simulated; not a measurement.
{"property": "capture of carriers at a defect's level", "host": "β-Ga₂O₃", "formula": "Ga2O3", "space_group": "C2/m", "defect": "N on a site of O next to S on a site of O", "symbol": "N_O–S_O", "level": "(0/-1)", "lies_on": "site 1 of O's 3 kinds (3 Ga at a mean 1.91 Å in the crystal) and site 3 of O's 3 kinds (3 Ga at a mean 1.87 Å in the crystal)", "method": "Every value is calculated by DFT, and not measured, in our plane-wave PAW DFT code. Each is under its method's name: the screened hybrid HSE06; DD-r²SCAN, which is r²SCAN with a share of 1/ε∞ = 0.265 of unscreened exact exchange; the middle-range hybrid HISS; or plain r²SCAN, whose gap is too narrow. The cell has 170 sites, on r²SCAN's lattice, with one mean-value k-point and smooth cutoffs centred on 510 eV (HSE06 and HISS) and 540 eV (DD-r²SCAN and r²SCAN). Each charge's start came from a search of many sites, shapes and spins in r²SCAN and HSE06, on an earlier build. HSE06 relaxed those starts. To find two states that a downhill path joins, one charge's structure is then given the other charge and relaxed. Each method relaxed both states at those spins, and followed each along the line through the minima, with closed shells kept unpolarised. Lower electronic states were searched for at both minima's structures, and not at the other points. The points take a looser SCF tolerance than the default, which moved a test's energy by under 0.2 meV. Where the carrier leaves its orbital on the defect, the difference of the two curves is extended as a straight line. Levels have Kumagai and Oba's correction (Phys. Rev. B 89, 195205), and count from that method's own band edges. The ions beyond the cell are added, as a second vibration that a point charge displaces, to the relaxation energies, Huang–Rhys factors, light, barriers and cross-sections. Cross-sections follow Alkauskas, Yan and Van de Walle (Phys. Rev. B 90, 075202), on each method's anharmonic curves. All take HSE06's electron–phonon coupling with the bands within 26 meV of the edge, uncorrected for the cell's charge, and a point charge's Sommerfeld factor at HSE06's harmonic mean mass. That analysis is by our own code. There is no spin–orbit coupling, dispersion term, vibrational entropy or narrowing of the gap by vibrations.", "lab_check": {"result": "This kind missed most of the marks that were set before it was compared with measurements. Only its levels passed. The figures are HSE06's, mostly for Si, Ge and GaN, and no gate oxide or silicon nitride was checked.", "levels": "Passed in HSE06 and DD-r²SCAN, and missed in the other two. 55 of 57 were found, and missed by 0.13 eV on average (10% of the gap), and by up to 0.67. DD-r²SCAN's missed by 0.13, HISS's by 0.18 and r²SCAN's by 0.28. Differences within a host missed by 0.14 eV, which is 90% of their mean size, though those over 0.2 eV had the right sign in 93% of pairs. The only three in oxides (Ga₂O₃ and ZnO) were all about 0.4 eV too shallow (34 to 71% of their depth). HSE06's gaps of GaN and AlN are 8% too narrow, and the other hybrids' 5 to 16% too wide. Oxides' gaps may be further off.", "relaxation_energies": "Missed. 20 were too large by 0.17 eV on average (53% of the measured mean), as an offset and not a factor, and the other hybrids' were larger still. In GaN about 0.07 eV of that comes from how the measured ones are defined. Changes within a host were good to 28%, and those over 0.1 eV had the right sign in 96% of pairs. Ten phonon energies were 37% too low, largely as they leave out the ions beyond the cell.", "light": "Missed. All 16 energies were too low, by 0.45 eV on average (17%; DD-r²SCAN's missed by 12% and HISS's by 11%) and by up to 1.3 in ZnO, though changes over 0.2 eV within a host all had the right sign. Ten widths in GaN were within 11% on average, but their order was unreliable.", "cross_sections": "Missed badly. 30 of 44 got a value. The 16 that release under three times their relaxation energy were off by a median factor of 10, and by up to 10⁵. The other 14 were off by a median factor of about 6,000, and by up to 10¹⁰ or more, nearly all too low, as were all 7 at attractive centres.", "barriers": "Missed. The cross-sections' own had a value for only 11, which missed by 0.02 eV on average, or as much as their size. Of the 16 classical barriers on the curves, 8 were under 0.1 eV, and the rest were 0.12 to 2.3 eV. So a high barrier or a small cross-section here doesn't show that the real capture is slow."}, "known_error": "A random sample, of 69 levels of 25 defects, was repeated in HSE06 in a cell about twice as large, at one k-point. In gaps over 2 eV the levels moved by 0.3% of the gap on average, the relaxation energies by 1.5% of their mean and the barriers by 5% of theirs. In narrower gaps those were 1.3%, 7% and 27%, the last mostly in a few cases. Cross-sections typically moved under twofold, but at worst by over 10⁵ (in Ge). By the later, fuller set of those repeats, about one in nine distances between the minima, and one in seven Huang–Rhys factors, moved by 10% or more. Searching 26 crossings in all coordinates changed their barriers by about 20% of their mean, and lowered 5 by over 0.1 eV. In a small cell, VASP's HSE06 repeated 172 sums of the two relaxation energies to 0.3% of their mean in the wider gaps, and to 0.5% in the narrower. In one more it ended in another electronic state, and was 55% higher. A barrier that rests on an extended curve is rough. Searching 61 defects again, with three times the random moves, found a lower state at 7 of their 183 stable charges (4%).", "definitions": "Q is the mass-weighted distance along the straight line from the higher charge's minimum (x = 0) to the lower's (x = 1). A charge's relaxation energy is its energy at the other's structure above its own minimum. Its phonon energy is from the cell's curvature along Q about that minimum, and its Huang–Rhys factor counts the phonons in its relaxation. A barrier on the curves is the least classical energy at which the two states meet, with the carrier at its band's edge. Tunnelling or a crossing off the line can make a real activation energy far lower, and a repulsive centre's field adds to it. Marcus's is (released − λ)²/4λ, for the mean relaxation energy λ, where the two are within twofold. A capture is inverted if it releases more than the final charge's relaxation energy. Light's energies are vertical ones, between the level and that band's edge. They're given where they lie in the gap and both charges keep the carrier on the defect, and don't show that it glows. A width is at half height, for a Gaussian. It takes one vibration along the line for all those in the cell, and so is narrower than they would give wherever soft and stiff ones both take part. A cross-section is for direct capture by many phonons alone, into one final structure, and is the coefficient over √(3kT/m), with the density-of-states mass. It leaves out capture through excited or hydrogen-like states, other vibrations, Auger capture and light, so a real one can be far larger. The carrier is taken to be in its band, though many oxides trap holes by themselves. A host's atom between the sites, with an empty site beside it, has sometimes just swung aside by about 1 Å, with its bonds whole. A small v is a vacancy.", "notes_with_values_in_HSE06_unless_they_name_another_method": ["In this host HSE06 traps a hole with no defect, about 0.24 eV from its band's edge. So a defect binds one only by as much as its level is deeper than that.", "Some of these results are doubtful; see the notes after them."], "band_gap_eV": {"HSE06": 4.21, "DD-r²SCAN": 5.54, "HISS": 5.39, "r²SCAN": 3.02}, "level_above_valence_band_eV": {"HSE06": 2.87, "DD-r²SCAN": 3.75, "HISS": 3.61, "r²SCAN": 2.08}, "distance_between_the_minima_u½Å": {"HSE06": 1.94, "DD-r²SCAN": 1.97, "HISS": 2.0, "r²SCAN": 1.88}, "longest_move_of_an_atom_Å": {"HSE06": 0.2, "DD-r²SCAN": 0.18, "HISS": 0.18, "r²SCAN": 0.2}, "part_of_each_relaxation_energy_from_ions_beyond_the_cell_eV": 0.3, "states": [{"charge": 0, "net_spin_μB": 1, "structure_in_HSE06": "One N lies on a 3-fold site of O, with 3 Ga at 1.86 to 1.94 Å. One S lies 0.42 Å from a 3-fold site of O, with 3 Ga at 2.19 to 2.28 Å and 2 O at 2.83 Å. Those two atoms are 3.21 Å apart.", "relaxation_energy_eV": {"HSE06": 1.02, "DD-r²SCAN": 1.09, "HISS": 1.11, "r²SCAN": 0.94}, "phonon_energy_meV": {"HSE06": 40, "DD-r²SCAN": 41, "HISS": 41, "r²SCAN": 39}, "Huang_Rhys_factor": {"HSE06": 22.0, "DD-r²SCAN": 23.0, "HISS": 24.0, "r²SCAN": 20.0}}, {"charge": -1, "net_spin_μB": 0, "structure_in_HSE06": "One N lies on a 3-fold site of O, with 3 Ga at 1.79 to 1.84 Å. One S lies 0.45 Å from a 3-fold site of O, with 3 Ga at 2.22 to 2.28 Å and 4 O at 2.83 to 2.85 Å. Those two atoms are 3.26 Å apart.", "relaxation_energy_eV": {"HSE06": 1.07, "DD-r²SCAN": 1.12, "HISS": 1.15, "r²SCAN": 0.99}, "phonon_energy_meV": {"HSE06": 42, "DD-r²SCAN": 43, "HISS": 43, "r²SCAN": 41}, "Huang_Rhys_factor": {"HSE06": 22.0, "DD-r²SCAN": 23.0, "HISS": 24.0, "r²SCAN": 20.0}}], "electron_capture": {"reaction": "N_O–S_O(0) + e⁻ → N_O–S_O(-1)", "centre": "neutral", "energy_released_eV": {"HSE06": 1.33, "DD-r²SCAN": 1.79, "HISS": 1.78, "r²SCAN": 0.94}, "barrier_on_the_curves_eV": {"HSE06": 0.02, "HISS": 0.09, "r²SCAN": 0.0}, "Marcus's_barrier_eV": {"HSE06": 0.02, "DD-r²SCAN": 0.11, "HISS": 0.09, "r²SCAN": 0.0}, "emitted_light_eV": {"HSE06": 0.27, "DD-r²SCAN": 0.67, "HISS": 0.63}, "absorbed_light_that_frees_the_carrier_eV": {"HSE06": 2.36, "DD-r²SCAN": 2.88, "HISS": 2.89, "r²SCAN": 1.88}, "direct_multiphonon_cross_section_at_300_K_cm²": {"HSE06": 7.3e-17, "DD-r²SCAN": 1e-17, "HISS": 1.4e-17, "r²SCAN": 9.6e-17}, "its_range_among_the_hybrids_in_decades": 0.9, "in_HSE06": {"coupling_eV_per_u½Å": 0.0049, "coupling_taken_at": "N_O–S_O(-1)", "Sommerfeld_factor_at_300_K": 1.0, "coefficient_at_300_K_cm³_per_s": 1.6e-09, "cross_section_cm²": {"150 K": 9.8e-17, "450 K": 6e-17}, "its_activation_energy_near_300_K_eV": -0.01}}, "hole_capture": {"reaction": "N_O–S_O(-1) + h⁺ → N_O–S_O(0)", "centre": "attractive", "energy_released_eV": {"HSE06": 2.87, "DD-r²SCAN": 3.75, "HISS": 3.61, "r²SCAN": 2.08}, "barrier_rests_on_an_extended_curve_in": "r²SCAN", "Marcus's_barrier_eV": {"HSE06": 0.8, "DD-r²SCAN": 1.58, "HISS": 1.36, "r²SCAN": 0.32}, "emitted_light_eV": {"HSE06": 1.85, "DD-r²SCAN": 2.66, "HISS": 2.5, "r²SCAN": 1.14}, "its_width_at_0_K_eV": {"HSE06": 0.53, "DD-r²SCAN": 0.55, "HISS": 0.56, "r²SCAN": 0.51}, "absorbed_light_that_frees_the_carrier_eV": {"HSE06": 3.94, "DD-r²SCAN": 4.87, "HISS": 4.76}, "doubts_on_the_cross_section": "With the coupling at N_O–S_O(-1) instead, HSE06 gives 9.9e-22 cm². An attractive centre often captures much faster through its hydrogen-like states.", "direct_multiphonon_cross_section_at_300_K_cm²": {"HSE06": 7.4e-23, "DD-r²SCAN": "under 1e-24", "HISS": "under 1e-24", "r²SCAN": 1.7e-18}, "in_HSE06": {"coupling_eV_per_u½Å": 0.0038, "coupling_taken_at": "N_O–S_O(0)", "Sommerfeld_factor_at_300_K": 28.0, "coefficient_at_300_K_cm³_per_s": 4.5e-16, "cross_section_cm²": {"150 K": 1.7e-23, "450 K": 6.2e-22}, "its_activation_energy_near_300_K_eV": 0.11}}, "agreement_between_methods": {"the_level_lies": {"in the gap's upper half": "HSE06, DD-r²SCAN, HISS and r²SCAN"}, "the_lower_barrier_on_the_curves_is": {"the electron's": "HSE06, DD-r²SCAN, HISS and r²SCAN"}, "the_electron's_capture_is": {"inverted": "HSE06, DD-r²SCAN and HISS", "not inverted": "r²SCAN"}, "the_hole's_capture_is": {"inverted": "HSE06, DD-r²SCAN, HISS and r²SCAN"}, "range_of_λ_among_the_hybrids_as_percent_of_its_mean": 8}, "atoms_in_HSE06": {"orbital_that_takes_the_carrier": "By Löwdin's projections at x = 0.5 and one k-point, which can make like atoms differ, it has 75% on N1 (mostly p), and 1% on the half of the atoms that is furthest from the defect.", "bonds_and_near_distances_that_change_most_Å_from_0_to_-1": ["Ga3–N1 1.941 → 1.840", "Ga2–N1 1.891 → 1.812", "Ga3–O3 2.137 → 2.214", "Ga3–O2 2.104 → 2.175", "Ga1–N1 1.860 → 1.791", "Ga2–O4 1.873 → 1.918"], "columns": "atom | place at x = 0, in Å from the defect's middle | move to x = 1, in Å | moments at x = 0 and 1, in μB | Bader charges likewise", "nearest_atoms": ["Ga1 | 0.00 -0.81 0.94 | 0.06 0.07 -0.01 | 0.03 0.00 | 1.78 1.75", "Ga2 | -0.11 2.29 0.62 | 0.08 -0.06 0.02 | 0.03 0.00 | 1.92 1.89", "Ga3 | 2.88 0.76 1.25 | -0.06 0.01 -0.04 | 0.02 0.00 | 2.00 1.97", "Ga4 | -0.16 -2.41 -2.40 | -0.01 0.01 0.00 | 0.00 0.00 | 1.95 1.94", "Ga5 | -0.17 0.86 -2.40 | 0.00 0.00 0.04 | 0.00 0.00 | 1.95 1.94", "O1 | 0.34 0.73 3.59 | -0.05 -0.01 0.19 | 0.06 0.00 | -1.32 -1.34", "O2 | 2.68 2.30 2.67 | 0.02 0.05 0.02 | 0.01 0.00 | -1.35 -1.35", "O3 | 2.68 -0.81 2.69 | 0.01 -0.05 0.03 | 0.00 0.00 | -1.35 -1.35", "O4 | -1.44 2.28 1.94 | 0.00 0.01 0.00 | 0.00 0.00 | -1.35 -1.35"]}, "curves_in_HSE06": {"columns": "x | Q in u½Å | the cell's energy in eV above its own minimum, of N_O–S_O(0) | of N_O–S_O(-1). Brackets mark a point that the curve leaves out, as one charge's electrons are changing their state there or before it, and a dash one that wasn't obtained.", "points": ["-1.89 | -3.68 | 2.598 | (5.384)", "-1.39 | -2.70 | 1.399 | (3.942)", "-0.91 | -1.76 | 0.600 | 2.662", "-0.44 | -0.85 | 0.140 | 1.565", "0.00 | 0.00 | 0.000 | 0.771", "0.25 | 0.48 | 0.045 | 0.438", "0.50 | 0.97 | 0.182 | 0.196", "0.75 | 1.45 | 0.409 | 0.050", "1.00 | 1.94 | 0.727 | 0.000", "1.42 | 2.76 | 1.465 | 0.144", "1.86 | 3.60 | 2.483 | 0.608", "2.29 | 4.44 | (3.681) | 1.409", "2.74 | 5.31 | – | 2.612"]}, "host_crystal": {"primitive_cell_Å": ["0.0000 3.0398 0.0000", "-1.3888 0.0000 5.6410", "6.1283 -1.5199 0.0022"], "supercell_matrix": [[-2, -2, -1], [-4, 1, 0], [1, -1, -2]], "nearest_image_Å": 12.6, "means_over_directions_in_r²SCAN": {"optical_permittivity": 3.78, "static_permittivity": 11.0, "mean_longitudinal_optical_phonon_meV": 80}, "masses_of_one_band_and_valley_in_HSE06": {"electron": {"density_of_states": 0.27, "harmonic_mean": 0.27}, "hole": {"density_of_states": 3.7, "harmonic_mean": 3.6}}}, "notes_on_the_results": {"notes_with_values_in_HSE06_unless_they_name_another_method": ["N_O–S_O(0) is never the lowest charge (a negative U), by at least 0.47 eV: +1 and -1 are equal at 2.94 eV from the valence band's edge, though their lowest states and its own aren't all on one kind of site.", "This N_O–S_O(-1) lies 0.40 eV above the lowest that was found at that charge, which lies on site 1 of O's 3 kinds (3 Ga at a mean 1.91 Å in the crystal) and site 2 of O's 3 kinds (4 Ga at a mean 2.01 Å in the crystal). The level between the two charges' lowest states, which needs a change of site, is at 2.47 eV from the valence band's edge."]}, "run_times": ["HSE06 relaxation and search for lower electronic states in our DFT code, 4 runs (170 atoms): 22 to 33 s each on one H100.", "HSE06 in our DFT code: both charges' relaxations, the points of both curves, and the searches for lower electronic states (170 atoms): 211 s on one H100.", "HSE06 relaxation of the perfect supercell, and band edges in the primitive cell, in our DFT code (170 atoms): 19 s on one H200.", "HSE06 electron–phonon couplings with the band edges in our DFT code (170 atoms): 176 s on one H100.", "DD-r²SCAN in our DFT code: both charges' relaxations, the points of both curves, and the searches for lower electronic states (170 atoms): 286 s on one H100.", "DD-r²SCAN relaxation of the perfect supercell, and band edges in the primitive cell, in our DFT code (170 atoms): 17 s on one H200.", "HISS in our DFT code: both charges' relaxations, the points of both curves, and the searches for lower electronic states (170 atoms): 419 s on one H100.", "HISS relaxation of the perfect supercell, and band edges in the primitive cell, in our DFT code (170 atoms): 51 s on one H200.", "r²SCAN in our DFT code: both charges' relaxations, the points of both curves, and the searches for lower electronic states (170 atoms): 986 s on 32 vCPUs (AMD EPYC 9755).", "r²SCAN relaxation of the perfect supercell, and band edges in the primitive cell, in our DFT code (170 atoms): 20 s on 32 vCPUs (AMD EPYC)."]}